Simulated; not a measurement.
{"formula": "CaIr2Al9", "space_group": "I4_1/amd", "property": "plasma frequency and Fermi velocity", "method": {"name": "r²SCAN", "program": "The DFT code and BoltzTraP2 26.3.1", "known_error": "In our tests on 28 metals, its plasma frequencies missed the measured ones by 13% in the median and were mostly too high, most of all in the magnets Fe and FeSn, at 1.7 and 2.6 times the measured."}, "notes": ["BoltzTraP2 interpolated the bands from 943 irreducible k-points. The sums over the Fermi surface are at 300 K, without spin–orbit coupling. The plasma frequency is Drude's, unscreened. All electrons are taken to have one mean free path λ, which isn't calculated. Correlations that make electrons heavier are left out."], "structure": {"origin_choice": 2, "cell": {"a": 10.764, "c": 6.848}, "sites": [["Ca", "4a", 0, 0.75, 0.125], ["Ir", "8d", 0, 0, 0.5], ["Al", "4b", 0, 0.25, 0.375], ["Al", "32i", 0.1226, 0.0502, 0.1844]], "relaxed_in": "r²SCAN", "starting_structure": "a calculated one from the Alexandria database"}, "values": {"plasma_frequency_eV": 2.58, "rms_fermi_velocity_1e5_m_per_s": 3.37, "resistivity_times_mean_free_path_1e-16_ohm_m2": 27.3, "lowest_plasma_frequency_eV": 2.14, "highest_plasma_frequency_eV": 3.29, "resistivity_times_mean_free_path_along_best_axis_1e-16_ohm_m2": 17.6, "resistivity_times_mean_free_path_along_worst_axis_1e-16_ohm_m2": 37.7}, "ground_state": {"method": "r²SCAN", "program": "dft", "energy_above_hull_meV_per_atom": 54, "magnetic_order": "none"}, "notes_on_the_results": {"notes": ["The plasma frequency is 2.14 eV in the ab plane and 3.29 along c, with a root mean square of 2.58. On their own k-mesh, these sums have 0.37 states per eV and atom at the Fermi level.", "The resistivity times λ is 37.7 × 10⁻¹⁶ Ω m² in the ab plane and 17.6 along c, with a harmonic mean of 27.3."]}, "run_times": {"this_property": ["r²SCAN single point with band energies, 9 runs (24 atoms, 108 k-points): from 12 s (bands at 29 k-points) to 50 s (bands at 943 k-points) on 16 vCPUs (AMD EPYC), summing to 4.2 min.", "BoltzTraP2, band interpolation and Boltzmann transport, 5 runs (24 atoms): from 3 s (7 bands, 29 irreducible k-points) to 15 s (8 bands, 943 irreducible k-points) on 4 vCPUs (AMD EPYC), summing to 33 s.", "Together these used 70 vCPU-minutes."]}}